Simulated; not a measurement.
{"film": "amorphous InGaZnO₄", "defect": "none", "method": "Plane-wave PAW DFT in VASP 6.6.1, with the potentials In_d, Ga_d_GW, Zn, O and H, at 450 eV, in a periodic amorphous cell of about 72 metal atoms, made self-consistent at the one k-point (¼, ¼, ¼). Each run begins with a rough one in PBEsol, which in a charged cell gives a BRMIX warning, as it starts from neutral atoms. Every run is a single point at a structure that r²SCAN relaxed in our DFT code, in a cell that a learned potential had quenched. The O K edge is the absorption of X-rays by one O's 1s electron, in the dipole approximation, as the mean of three polarisations. The cell is made self-consistent, without spin, with a whole 1s electron or half of one taken from that O and from the cell, in the meta-GGA r²SCAN or LAK. With that density held, the empty levels are found at four special k-points. A line's energy is its level, plus the cost in total energy of the whole hole in the same functional, plus one constant for each method, which puts crystalline ZnO's highest peak at 537.6 eV, the median of seven published spectra, which span 1.1 eV. Lines are Gaussians, 1 eV wide at half height, and there are no vibrations or excitations of a second electron. Everything is for 528 to 548 eV. The edge is where the cross-section first reaches 0.25 Mb, the mean energy is weighted by it, and a peak is a maximum that stands out by 3% of the highest. An initial-state shift is the depth of r²SCAN's 1s level with no hole, less the mean in the perfect cell. The O were drawn at random. In, Ga and Zn count as bonded to O within 2.65, 2.35 and 2.5 Å, and to H within 2.45, 2.2 and 2.25, and H to O within 1.3.", "film's_making": "The film is modelled by 8 cubic, periodic and stoichiometric cells of 168 atoms, with no surface and no hydrogen of their own. A learned potential cooled each from a melt, at 10 K/ps from 1,900 to 700 K, at no pressure. r²SCAN relaxed the cells to zero pressure, though a cube keeps a shear stress of about 1 GPa, and aged them: it put a vacancy (neutral, and +2) or a proton at each O, or a hydride beside each metal atom, relaxed, undid that and relaxed again, and kept any form that was over 0.04 eV lower with no O–O or metal–metal bond. A wider search can still find lower ones. A sputtered or ALD film isn't made so, and its structure may differ.", "known_errors": "At three sites in r²SCAN with a whole hole, a 3×3×3 mesh in place of the four k-points changed the cross-section by 1% on average, and moved the edge and peaks by at most 0.1 eV, though a faint peak can come or go. No larger cell was tried, and no second code has repeated a spectrum.", "lab_check": "Six measured peaks of crystalline β-Ga₂O₃, In₂O₃ and Mg(OH)₂ were compared with our nearest ones. On the scale that we had fixed beforehand, from the highest peaks of ZnO and MgO, r²SCAN's with a whole hole were 1.0 eV off on average, or 30% of the peaks' spacing, which misses our bar of 15%. That matched different peaks of MgO, so after seeing the spectra we set the scale here on ZnO alone. On it the miss is 0.5 eV (15%) with a whole hole in either functional, which is no fresh test. Half a hole does as well on the oxides, but gives no separate first peak in the hydroxide. The heights weren't checked, and we found no measured spectrum of a film like these or of a defect.", "series": "O K edges: perfect cells of amorphous InGaZnO₄", "cell": {"name": "cell 2", "atoms": "In24 Ga24 Zn24 O96", "side_Å": 12.93, "film's_density_g/cm³": 5.84}, "atoms": [{"O": "atom 142", "neighbours_(and_how_many_O_each_metal_has)": "Zn at 2.02 Å (4 O), In at 2.13 Å (5 O), In at 2.14 Å (6 O), In at 2.27 Å (6 O)", "initial-state_shift_in_r²SCAN_eV": 0.25, "cross-section_in_Mb_at_every_0.5_eV_from_528_eV": {"r²SCAN, whole hole": "0.00 0.00 0.00 0.00 0.00 0.00 0.02 0.11 0.34 0.68 0.96 0.98 0.83 0.74 0.76 0.83 0.77 0.80 0.94 0.95 0.77 0.58 0.51 0.52 0.50 0.44 0.39 0.35 0.38 0.41 0.39 0.36 0.33 0.29 0.30 0.34 0.35 0.35 0.34 0.32 0.32"}, "peaks_in_eV_(and_Mb)": {"r²SCAN, whole hole": "533.2 (1.01), 535.5 (0.83), 537.2 (0.97), 542.5 (0.41), 546.0 (0.35)", "r²SCAN, half a hole": "533.4 (0.92), 535.2 (0.91), 537.3 (1.20), 542.1 (0.52), 545.5 (0.40)", "LAK, whole hole": "533.2 (0.95), 535.3 (0.85), 537.1 (0.91), 542.5 (0.41), 545.9 (0.36)"}, "edge_eV": {"r²SCAN, whole hole": 531.85, "r²SCAN, half a hole": 531.67, "LAK, whole hole": 531.8}, "mean_energy_eV": {"r²SCAN, whole hole": 538.28, "r²SCAN, half a hole": 538.45, "LAK, whole hole": 538.26}}, {"O": "atom 108", "neighbours_(and_how_many_O_each_metal_has)": "Zn at 1.97 Å (4 O), Ga at 1.99 Å (5 O), In at 2.13 Å (5 O), Zn at 2.16 Å (5 O)", "initial-state_shift_in_r²SCAN_eV": -0.09, "cross-section_in_Mb_at_every_0.5_eV_from_528_eV": {"r²SCAN, whole hole": "0.00 0.00 0.00 0.00 0.00 0.02 0.07 0.17 0.33 0.55 0.78 0.79 0.65 0.60 0.81 1.16 1.17 0.84 0.67 0.72 0.71 0.62 0.60 0.62 0.65 0.67 0.62 0.49 0.39 0.35 0.34 0.32 0.32 0.33 0.34 0.34 0.34 0.35 0.34 0.33 0.34"}, "peaks_in_eV_(and_Mb)": {"r²SCAN, whole hole": "533.3 (0.82), 535.7 (1.23), 537.7 (0.73), 540.4 (0.67)", "r²SCAN, half a hole": "533.3 (0.79), 535.8 (1.22)", "LAK, whole hole": "533.1 (0.77), 535.6 (1.20), 537.6 (0.70), 540.3 (0.64)"}, "edge_eV": {"r²SCAN, whole hole": 531.78, "r²SCAN, half a hole": 531.6, "LAK, whole hole": 531.69}, "mean_energy_eV": {"r²SCAN, whole hole": 538.48, "r²SCAN, half a hole": 538.72, "LAK, whole hole": 538.45}}, {"O": "atom 140", "neighbours_(and_how_many_O_each_metal_has)": "Zn at 1.95 Å (4 O), Zn at 1.97 Å (4 O), In at 2.14 Å (6 O), In at 2.28 Å (6 O)", "initial-state_shift_in_r²SCAN_eV": -0.47, "cross-section_in_Mb_at_every_0.5_eV_from_528_eV": {"r²SCAN, whole hole": "0.00 0.00 0.00 0.00 0.00 0.01 0.06 0.17 0.34 0.51 0.67 0.75 0.72 0.67 0.65 0.65 0.67 0.85 1.07 1.11 1.02 0.93 0.87 0.77 0.63 0.54 0.51 0.47 0.39 0.36 0.35 0.30 0.29 0.31 0.31 0.29 0.26 0.23 0.23 0.24 0.23"}, "peaks_in_eV_(and_Mb)": {"r²SCAN, whole hole": "533.5 (0.75), 537.3 (1.12)", "r²SCAN, half a hole": "533.6 (0.73), 538.5 (1.26)", "LAK, whole hole": "533.5 (0.72), 537.3 (1.09)"}, "edge_eV": {"r²SCAN, whole hole": 531.75, "r²SCAN, half a hole": 531.58, "LAK, whole hole": 531.69}, "mean_energy_eV": {"r²SCAN, whole hole": 538.35, "r²SCAN, half a hole": 538.67, "LAK, whole hole": 538.31}}, {"O": "atom 75", "neighbours_(and_how_many_O_each_metal_has)": "Zn at 2.09 Å (5 O), Ga at 2.11 Å (5 O), In at 2.14 Å (5 O), In at 2.18 Å (5 O)", "initial-state_shift_in_r²SCAN_eV": -0.28, "cross-section_in_Mb_at_every_0.5_eV_from_528_eV": {"r²SCAN, whole hole": "0.00 0.00 0.00 0.00 0.00 0.02 0.07 0.19 0.44 0.78 0.91 0.86 0.82 0.90 0.91 0.76 0.70 0.70 0.78 0.76 0.61 0.52 0.52 0.57 0.66 0.68 0.58 0.48 0.41 0.34 0.32 0.38 0.43 0.42 0.42 0.43 0.40 0.34 0.31 0.29 0.26"}, "peaks_in_eV_(and_Mb)": {"r²SCAN, whole hole": "533.0 (0.91), 534.7 (0.93), 537.2 (0.79), 540.3 (0.69), 545.5 (0.43)", "r²SCAN, half a hole": "533.3 (0.99), 534.8 (0.92), 536.9 (0.96), 540.2 (0.89), 545.1 (0.54)", "LAK, whole hole": "533.0 (0.88), 534.7 (0.91), 537.1 (0.75), 540.4 (0.64), 544.1 (0.43)"}, "edge_eV": {"r²SCAN, whole hole": 531.66, "r²SCAN, half a hole": 531.59, "LAK, whole hole": 531.6}, "mean_energy_eV": {"r²SCAN, whole hole": 538.4, "r²SCAN, half a hole": 538.61, "LAK, whole hole": 538.39}}, {"O": "atom 143", "neighbours_(and_how_many_O_each_metal_has)": "Zn at 2.00 Å (4 O), In at 2.15 Å (6 O), In at 2.16 Å (6 O), In at 2.20 Å (6 O)", "initial-state_shift_in_r²SCAN_eV": -0.29, "cross-section_in_Mb_at_every_0.5_eV_from_528_eV": {"r²SCAN, whole hole": "0.00 0.00 0.00 0.00 0.00 0.02 0.05 0.13 0.28 0.55 0.79 0.91 0.95 0.83 0.71 0.72 0.70 0.60 0.64 0.77 0.77 0.70 0.71 0.78 0.81 0.76 0.65 0.58 0.51 0.41 0.33 0.32 0.31 0.28 0.25 0.25 0.27 0.29 0.29 0.31 0.33"}, "peaks_in_eV_(and_Mb)": {"r²SCAN, whole hole": "533.9 (0.95), 537.7 (0.79), 539.9 (0.81)", "r²SCAN, half a hole": "533.8 (1.00), 535.4 (0.84), 537.6 (0.87), 540.1 (1.00)", "LAK, whole hole": "533.9 (0.93), 537.7 (0.78), 540.0 (0.77)"}, "edge_eV": {"r²SCAN, whole hole": 531.91, "r²SCAN, half a hole": 531.76, "LAK, whole hole": 531.89}, "mean_energy_eV": {"r²SCAN, whole hole": 538.45, "r²SCAN, half a hole": 538.7, "LAK, whole hole": 538.44}}, {"O": "atom 165", "neighbours_(and_how_many_O_each_metal_has)": "In at 2.10 Å (5 O), In at 2.22 Å (6 O), In at 2.24 Å (5 O), In at 2.39 Å (6 O)", "initial-state_shift_in_r²SCAN_eV": 0.42, "cross-section_in_Mb_at_every_0.5_eV_from_528_eV": {"r²SCAN, whole hole": "0.00 0.00 0.00 0.00 0.00 0.02 0.07 0.18 0.50 1.01 1.35 1.36 1.12 0.69 0.42 0.38 0.43 0.50 0.58 0.66 0.62 0.52 0.58 0.70 0.70 0.59 0.49 0.44 0.39 0.35 0.32 0.31 0.30 0.29 0.28 0.29 0.32 0.33 0.30 0.30 0.34"}, "peaks_in_eV_(and_Mb)": {"r²SCAN, whole hole": "533.2 (1.39), 537.6 (0.66), 539.7 (0.72), 546.4 (0.33)", "r²SCAN, half a hole": "533.5 (1.59), 537.4 (0.76), 539.5 (0.88), 545.9 (0.38)", "LAK, whole hole": "533.2 (1.33), 537.6 (0.63), 539.7 (0.69), 546.3 (0.33)"}, "edge_eV": {"r²SCAN, whole hole": 531.65, "r²SCAN, half a hole": 531.47, "LAK, whole hole": 531.61}, "mean_energy_eV": {"r²SCAN, whole hole": 538.0, "r²SCAN, half a hole": 538.07, "LAK, whole hole": 537.99}}, {"O": "atom 166", "neighbours_(and_how_many_O_each_metal_has)": "Ga at 1.85 Å (4 O), Zn at 2.11 Å (4 O), Zn at 2.14 Å (4 O), In at 2.17 Å (6 O)", "initial-state_shift_in_r²SCAN_eV": 0.54, "cross-section_in_Mb_at_every_0.5_eV_from_528_eV": {"r²SCAN, whole hole": "0.00 0.00 0.00 0.00 0.00 0.00 0.01 0.03 0.09 0.20 0.43 0.84 1.22 1.31 1.20 1.06 0.95 0.93 0.82 0.81 0.85 0.81 0.76 0.71 0.57 0.44 0.40 0.35 0.31 0.27 0.24 0.23 0.23 0.24 0.27 0.29 0.29 0.29 0.29 0.30 0.31"}, "peaks_in_eV_(and_Mb)": {"r²SCAN, whole hole": "534.4 (1.31), 538.0 (0.85)", "r²SCAN, half a hole": "534.9 (1.19), 536.1 (1.18), 537.8 (1.10)", "LAK, whole hole": "534.3 (1.24), 538.0 (0.80)"}, "edge_eV": {"r²SCAN, whole hole": 532.64, "r²SCAN, half a hole": 532.61, "LAK, whole hole": 532.59}, "mean_energy_eV": {"r²SCAN, whole hole": 538.15, "r²SCAN, half a hole": 538.5, "LAK, whole hole": 538.1}}, {"O": "atom 106", "neighbours_(and_how_many_O_each_metal_has)": "Ga at 1.87 Å (4 O), Zn at 1.90 Å (4 O), In at 2.10 Å (5 O)", "initial-state_shift_in_r²SCAN_eV": -0.21, "cross-section_in_Mb_at_every_0.5_eV_from_528_eV": {"r²SCAN, whole hole": "0.00 0.00 0.00 0.00 0.00 0.01 0.04 0.13 0.28 0.47 0.69 0.75 0.70 0.77 0.82 0.66 0.62 0.73 0.82 0.96 1.07 0.99 0.79 0.62 0.55 0.53 0.52 0.52 0.53 0.51 0.42 0.35 0.32 0.31 0.32 0.33 0.29 0.28 0.30 0.30 0.29"}, "peaks_in_eV_(and_Mb)": {"r²SCAN, whole hole": "533.3 (0.75), 534.8 (0.83), 538.0 (1.07)", "r²SCAN, half a hole": "534.8 (0.91), 538.5 (1.16)", "LAK, whole hole": "534.7 (0.80), 538.0 (1.01)"}, "edge_eV": {"r²SCAN, whole hole": 531.92, "r²SCAN, half a hole": 531.86, "LAK, whole hole": 531.83}, "mean_energy_eV": {"r²SCAN, whole hole": 538.62, "r²SCAN, half a hole": 538.94, "LAK, whole hole": 538.58}}], "mean_spectrum_of_those_atoms": {"cross-section_in_Mb_at_every_0.5_eV_from_528_eV": {"r²SCAN, whole hole": "0.00 0.00 0.00 0.00 0.00 0.01 0.05 0.14 0.32 0.59 0.82 0.91 0.88 0.81 0.78 0.78 0.75 0.74 0.79 0.84 0.80 0.71 0.67 0.66 0.63 0.58 0.52 0.46 0.41 0.37 0.34 0.32 0.32 0.31 0.31 0.32 0.32 0.31 0.30 0.30 0.30", "r²SCAN, half a hole": "0.00 0.00 0.00 0.00 0.01 0.04 0.09 0.19 0.35 0.57 0.78 0.90 0.88 0.83 0.83 0.84 0.84 0.86 0.94 0.98 0.93 0.90 0.90 0.86 0.82 0.76 0.69 0.61 0.55 0.48 0.43 0.41 0.39 0.38 0.38 0.38 0.36 0.35 0.34 0.34 0.33", "LAK, whole hole": "0.00 0.00 0.00 0.00 0.00 0.02 0.06 0.15 0.35 0.60 0.80 0.87 0.86 0.81 0.78 0.77 0.73 0.72 0.76 0.80 0.75 0.66 0.63 0.63 0.61 0.56 0.50 0.45 0.41 0.37 0.33 0.32 0.31 0.31 0.31 0.32 0.31 0.30 0.29 0.29 0.30"}, "peaks_in_eV_(and_Mb)": {"r²SCAN, whole hole": "533.5 (0.91), 537.6 (0.84)", "r²SCAN, half a hole": "533.6 (0.91), 537.4 (0.98)", "LAK, whole hole": "533.6 (0.88), 537.5 (0.80)"}, "edge_eV": {"r²SCAN, whole hole": 531.83, "r²SCAN, half a hole": 531.71, "LAK, whole hole": 531.78}, "mean_energy_eV": {"r²SCAN, whole hole": 538.34, "r²SCAN, half a hole": 538.58, "LAK, whole hole": 538.32}}, "run_times": ["r²SCAN ground state, with core levels and field gradients, in VASP (168 atoms): 1,333 s on 16 vCPUs (AMD EPYC).", "r²SCAN single point with a core hole, and its absorption at that density, in VASP, 8 runs (168 atoms): 1,595 to 2,622 s each on 16 vCPUs (AMD EPYC, Intel Xeon).", "r²SCAN single point with half a core hole, and its absorption at that density, in VASP, 8 runs (168 atoms): 1,820 to 2,862 s each on 16 vCPUs (AMD EPYC, Intel Xeon).", "LAK single point with a core hole, and its absorption at that density, in VASP, 8 runs (168 atoms): 2,159 to 5,523 s each on 16 vCPUs (AMD EPYC, Intel Xeon).", "LAK ground state, with core levels and field gradients, in VASP (168 atoms): 508 s on 16 vCPUs (Intel Xeon)."]}